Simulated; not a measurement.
{"material": "amorphous SiO₂/largely crystalline HfO₂ with an oxide layer of 75% Ba and 25% Cs", "family": "dipole layers between amorphous silica and largely crystalline hafnia", "design": {"dopant": "Ba", "codopant": "Cs", "share": 25}, "added_cations_1e14_per_cm2": {"Ba": 5.44, "Cs": 1.81}, "method": "Learned potentials made this structure. NEP89 quenched the two films, and PET-MAD relaxed them, and then, with every mass set to 25 u, melted the middle of the stack at 5000 K, held it at 3200 K for 4.5 ps, cooled it to 1400 K in 9 ps and then to 100 K, and relaxed it. r²SCAN at 500 eV (PAW, Γ point, dipole correction) then relaxed it for up to 12 steps, towards 0.12 eV/Å. Atoms tagged 0 stayed where the potentials put them, and those tagged 2 moved as one body. The undoped stacks' and crystalline oxides' values were calculated beforehand in the DFT code, with the same PAW files. A threshold shift is the vacuum step of a blank, which is the same stack with a layer of HfO₂, less this stack's.", "check_against_measurements": "This method missed its check: for six elements, differences between mean shifts were 0.32 V off, where 0.25 was allowed and predicting no change gives 0.44. That supports a large change's direction, and not its size. The other quantities are unchecked. No measured shift was compared for Ba. No measured shift was compared for Cs.", "limits": "There is no silicon channel, gate metal or fixed charge, and the layer was put at the interface by hand. The potentials have no explicit long-range electrostatics. PET-MAD's energies favour large dipoles more than r²SCAN's do, so it probably exaggerates differences between layers. The slab's free faces can set its gap. The melt's height is fixed by an assumed volume for each oxide, which the added thickness mostly repeats.", "note": "This is one small glass. Its step scatters from glass to glass by 0.6 to 1.2 V, depending on the layer, so only the mean of many is a prediction. A state's shares are as the DFT code divides it among the atoms, and another division would give other shares.", "zero_of_the_shifts": "The blank only adds HfO₂ to HfO₂, which should shift nothing, yet its vacuum step lies 0.26 ± 0.05 V from that of the stack with no layer, for an unknown cause. So the zero of these shifts is unsure by about that much, and those from the blank were mostly more negative than the measured ones.", "threshold_shift_of_all_cells_V": {"mean": -1.542, "standard_error": 0.089, "cells": 127, "mean_from_the_stack_with_no_layer": -1.273}, "r2SCAN": {"vacuum_step_hafnia_less_silica_eV": 1.12, "slab_gap_eV": 3.187, "highest_filled_state_shares": {"Si": 0.0, "O": 0.92, "Hf": 0.04, "Cs": 0.0, "Ba": 0.04}, "lowest_empty_state_shares": {"Si": 0.32, "O": 0.67, "Hf": 0.0, "Cs": 0.0, "Ba": 0.01}, "threshold_shift_V": -2.648, "largest_force_left_eV_per_angstrom": 0.074, "dopants": {"Ba": {"effective_coordination_number": 5.39, "oxygen_bond_angstrom": 2.629, "share_of_its_oxygens_on_Si": 0.46, "share_of_its_oxygens_on_Hf": 0.62}, "Cs": {"effective_coordination_number": 5.27, "oxygen_bond_angstrom": 3.056, "share_of_its_oxygens_on_Si": 0.67, "share_of_its_oxygens_on_Hf": 0.5}}, "Si_O_Si_bridges": 43, "oxygens_on_one_Si": 10, "O_O_bonds": 0}, "structure_from_the_learned_potentials": {"cell_angstrom": [10.5, 10.5, 30.0], "elements": "Si O O O O O O O O O Si O Si O O Si Si Si O O O O Si O O O O O Si O O Si O O O Si Si O O O O O O O O Si O Si O O Si Si Si O Si Si Si Si O O Si O O Si O O O Si O O Si O O O Hf Hf Hf O O Hf Hf O O O O Hf O O O Hf O O Hf O O O Hf O O Hf Hf Hf O Hf O O O O Hf O Hf O O O Hf Hf O O O O Hf O Hf O Hf O O O O Hf O O O O O O O Hf O O O O Hf Hf Cs Ba O O O O Cs Ba Ba Ba O Ba O O Ba", "tags": "101111111000101100001001001001001111110001001000101111111000110011000111211211111111222211121212121221211221222221112122212122121222112111211222111111111111111", "positions_angstrom": [[2.293, 3.749, 17.304], [1.604, 3.578, 8.716], [8.838, 1.598, 9.843], [10.052, 3.729, 10.411], [8.088, 3.767, 14.72], [8.061, 9.606, 9.89], [7.723, 10.072, 12.476], [5.797, 5.263, 10.788], [5.583, 9.824, 10.795], [5.848, 6.997, 9.079], [1.526, 3.075, 7.183], [8.261, 9.441, 5.452], [8.506, 4.22, 13.258], [1.726, 1.472, 7.118], [8.652, 8.293, 14.23], [8.803, 9.797, 13.755], [8.939, 3.014, 6.098], [4.393, 4.19, 7.125], [9.164, 0.213, 7.575], [5.529, 4.785, 6.067], [3.962, 1.264, 10.502], [5.599, 0.946, 6.281], [9.341, 0.075, 5.957], [9.244, 2.317, 17.512], [7.541, 5.536, 7.636], [2.897, 3.779, 6.52], [3.643, 2.586, 12.942], [0.413, 10.182, 5.696], [8.28, 0.438, 8.896], [2.042, 7.194, 12.467], [4.138, 5.215, 8.358], [7.196, 8.347, 6.084], [1.567, 5.276, 10.759], [6.847, 7.768, 11.639], [0.529, 10.109, 10.421], [9.26, 2.498, 11.098], [1.55, 9.173, 9.544], [1.602, 2.395, 16.762], [1.435, 9.415, 7.936], [3.192, 10.084, 6.047], [8.231, 4.339, 5.395], [10.216, 1.597, 12.041], [5.116, 2.912, 7.821], [6.744, 0.899, 8.61], [8.15, 6.434, 9.983], [7.1, 5.345, 6.077], [7.702, 2.66, 7.122], [7.386, 6.855, 8.58], [3.026, 9.395, 10.158], [7.171, 6.848, 5.396], [1.146, 3.846, 10.214], [4.805, 5.932, 9.642], [3.02, 1.802, 11.743], [7.672, 5.536, 12.585], [4.329, 10.306, 9.885], [7.078, 6.188, 11.242], [7.076, 9.335, 11.176], [1.708, 10.411, 6.679], [7.702, 8.119, 7.614], [9.097, 1.572, 5.306], [0.572, 0.234, 11.936], [2.419, 4.896, 16.194], [4.488, 10.1, 8.276], [6.295, 1.896, 7.419], [1.228, 7.632, 9.93], [2.103, 0.537, 12.365], [5.653, 8.899, 6.102], [4.717, 10.113, 6.667], [10.487, 3.394, 6.609], [1.876, 2.732, 11.079], [2.186, 6.751, 10.967], [3.711, 6.725, 10.467], [4.751, 5.896, 24.693], [1.08, 5.988, 20.986], [7.869, 4.052, 16.806], [6.19, 9.399, 23.167], [0.129, 2.362, 19.044], [3.387, 9.371, 19.719], [3.568, 6.562, 19.684], [7.531, 0.499, 20.582], [2.271, 7.712, 20.424], [10.33, 9.773, 13.014], [6.767, 2.411, 21.009], [4.343, 0.755, 17.345], [2.31, 5.898, 24.642], [0.94, 2.398, 23.162], [10.002, 9.398, 24.693], [5.075, 0.649, 22.876], [6.272, 5.8, 21.059], [5.318, 2.176, 18.313], [1.091, 9.486, 21.057], [10.324, 7.648, 22.879], [10.362, 5.666, 19.289], [5.076, 7.647, 22.88], [8.59, 9.064, 20.254], [10.326, 4.149, 22.877], [8.104, 0.688, 16.839], [2.31, 2.398, 24.635], [6.698, 3.917, 18.718], [8.856, 4.146, 24.27], [6.193, 2.398, 23.172], [7.589, 4.272, 20.482], [10.002, 5.897, 24.693], [10.279, 9.603, 19.398], [6.724, 9.715, 16.517], [5.076, 4.146, 22.879], [2.351, 0.645, 22.68], [8.58, 6.235, 20.035], [0.941, 5.898, 23.167], [2.31, 9.401, 24.64], [3.604, 4.145, 24.268], [7.561, 2.4, 24.649], [7.604, 4.143, 22.686], [4.162, 1.713, 19.984], [7.111, 7.639, 20.466], [5.233, 9.477, 17.838], [7.603, 0.653, 22.686], [1.299, 2.25, 20.892], [7.602, 7.647, 22.685], [4.751, 9.397, 24.691], [3.604, 0.646, 24.265], [9.52, 3.842, 19.996], [6.19, 5.896, 23.169], [4.01, 8.541, 16.683], [3.605, 7.646, 24.269], [7.56, 9.401, 24.64], [6.26, 9.439, 21.102], [2.354, 4.149, 22.681], [3.821, 3.539, 17.904], [8.855, 7.647, 24.269], [10.004, 2.396, 24.69], [10.324, 0.647, 22.875], [9.559, 9.886, 17.529], [9.394, 5.267, 17.516], [4.751, 2.395, 24.694], [6.781, 5.573, 16.341], [6.706, 2.269, 16.688], [2.602, 0.608, 20.508], [7.561, 5.899, 24.642], [1.265, 0.572, 18.895], [6.713, 0.603, 18.75], [2.353, 7.647, 22.685], [0.94, 9.398, 23.165], [8.856, 0.647, 24.27], [5.926, 1.548, 14.026], [1.538, 3.556, 14.232], [0.638, 7.699, 19.004], [6.292, 7.888, 18.69], [10.034, 4.667, 13.192], [8.13, 3.066, 12.099], [4.627, 7.348, 13.901], [3.458, 4.239, 20.534], [2.06, 10.346, 16.57], [10.008, 7.086, 12.413], [1.332, 4.156, 18.629], [8.319, 7.562, 16.68], [9.383, 0.976, 19.971], [8.708, 0.451, 14.867], [4.58, 6.083, 17.422]]}, "structure_after_r2SCAN": {"cell_angstrom": [10.5, 10.5, 30.0], "elements": "Si O O O O O O O O O Si O Si O O Si Si Si O O O O Si O O O O O Si O O Si O O O Si Si O O O O O O O O Si O Si O O Si Si Si O Si Si Si Si O O Si O O Si O O O Si O O Si O O O Hf Hf Hf O O Hf Hf O O O O Hf O O O Hf O O Hf O O O Hf O O Hf Hf Hf O Hf O O O O Hf O Hf O O O Hf Hf O O O O Hf O Hf O Hf O O O O Hf O O O O O O O Hf O O O O Hf Hf Cs Ba O O O O Cs Ba Ba Ba O Ba O O Ba", "tags": "101111111000101100001001001001001111110001001000101111111000110011000111211211111111222211121212121221211221222221112122212122121222112111211222111111111111111", "positions_angstrom": [[2.032, 3.551, 17.126], [1.604, 3.578, 8.716], [8.881, 1.609, 9.78], [10.041, 3.748, 10.384], [7.926, 3.619, 14.608], [8.053, 9.597, 9.858], [7.72, 10.026, 12.433], [5.806, 5.215, 10.731], [5.577, 9.804, 10.779], [5.848, 6.997, 9.079], [1.526, 3.075, 7.183], [8.261, 9.441, 5.452], [8.406, 4.145, 13.205], [1.726, 1.472, 7.118], [8.64, 8.228, 14.186], [8.765, 9.742, 13.734], [8.939, 3.014, 6.098], [4.393, 4.19, 7.125], [9.164, 0.213, 7.575], [5.529, 4.785, 6.067], [3.935, 1.245, 10.449], [5.599, 0.946, 6.281], [9.341, 0.075, 5.957], [8.98, 2.116, 17.464], [7.541, 5.536, 7.636], [2.897, 3.779, 6.52], [3.657, 2.616, 12.833], [0.413, 10.182, 5.696], [8.28, 0.438, 8.896], [2.027, 7.242, 12.447], [4.138, 5.215, 8.358], [7.196, 8.347, 6.084], [1.596, 5.252, 10.791], [6.84, 7.738, 11.583], [0.52, 10.078, 10.415], [9.252, 2.503, 11.059], [1.541, 9.144, 9.546], [1.523, 2.248, 16.326], [1.435, 9.415, 7.936], [3.192, 10.084, 6.047], [8.231, 4.339, 5.395], [10.188, 1.586, 12.004], [5.116, 2.912, 7.821], [6.744, 0.899, 8.61], [8.156, 6.411, 9.963], [7.1, 5.345, 6.077], [7.702, 2.66, 7.122], [7.386, 6.855, 8.58], [3.023, 9.358, 10.144], [7.171, 6.848, 5.396], [1.136, 3.845, 10.215], [4.804, 5.928, 9.643], [3.001, 1.787, 11.693], [7.618, 5.505, 12.567], [4.319, 10.28, 9.883], [7.066, 6.154, 11.218], [7.07, 9.303, 11.144], [1.708, 10.411, 6.679], [7.702, 8.119, 7.614], [9.097, 1.572, 5.306], [0.549, 0.221, 11.931], [2.128, 4.827, 16.148], [4.488, 10.1, 8.276], [6.295, 1.896, 7.419], [1.236, 7.59, 9.886], [2.091, 0.527, 12.335], [5.653, 8.899, 6.102], [4.717, 10.113, 6.667], [10.487, 3.394, 6.609], [1.832, 2.674, 11.019], [2.189, 6.75, 10.969], [3.714, 6.717, 10.467], [4.476, 5.661, 24.547], [0.818, 5.751, 20.819], [7.624, 3.875, 16.698], [5.915, 9.164, 23.02], [-0.199, 2.149, 19.067], [3.082, 9.164, 19.54], [3.279, 6.343, 19.522], [7.219, 0.267, 20.455], [1.982, 7.482, 20.275], [10.309, 9.767, 13.011], [6.461, 2.188, 20.836], [4.104, 0.574, 17.187], [2.035, 5.663, 24.496], [0.665, 2.163, 23.015], [9.727, 9.162, 24.547], [4.8, 0.414, 22.729], [5.983, 5.578, 20.904], [5.046, 1.992, 18.172], [0.822, 9.262, 20.9], [10.049, 7.413, 22.732], [10.079, 5.452, 19.154], [4.802, 7.412, 22.734], [8.285, 8.836, 20.074], [10.051, 3.914, 22.731], [7.848, 0.513, 16.777], [2.035, 2.163, 24.488], [6.433, 3.73, 18.566], [8.581, 3.911, 24.124], [5.918, 2.162, 23.025], [7.285, 4.065, 20.356], [9.727, 5.662, 24.547], [9.995, 9.387, 19.28], [6.476, 9.521, 16.335], [4.801, 3.911, 22.733], [2.076, 0.41, 22.533], [8.279, 6.031, 19.833], [0.666, 5.664, 23.021], [2.035, 9.166, 24.494], [3.328, 3.91, 24.121], [7.286, 2.165, 24.503], [7.329, 3.908, 22.54], [3.865, 1.498, 19.816], [6.813, 7.417, 20.316], [4.986, 9.293, 17.675], [7.328, 0.418, 22.54], [1.022, 2.029, 20.791], [7.328, 7.412, 22.539], [4.476, 9.162, 24.544], [3.329, 0.411, 24.119], [9.232, 3.667, 19.933], [5.915, 5.661, 23.023], [3.763, 8.368, 16.525], [3.33, 7.411, 24.122], [7.285, 9.166, 24.494], [5.958, 9.213, 20.945], [2.078, 3.914, 22.535], [3.558, 3.347, 17.745], [8.58, 7.412, 24.123], [9.729, 2.161, 24.544], [10.049, 0.412, 22.729], [9.285, 9.68, 17.416], [9.159, 5.064, 17.367], [4.476, 2.16, 24.547], [6.562, 5.4, 16.188], [6.465, 2.088, 16.537], [2.325, 0.376, 20.366], [7.286, 5.664, 24.496], [0.972, 0.405, 18.751], [6.459, 0.403, 18.587], [2.078, 7.412, 22.538], [0.666, 9.163, 23.019], [8.581, 0.412, 24.124], [5.865, 1.456, 13.885], [1.535, 3.563, 14.086], [0.331, 7.48, 18.868], [6.018, 7.694, 18.525], [9.932, 4.596, 13.144], [8.057, 3.043, 11.985], [4.718, 7.693, 13.916], [3.16, 4.019, 20.39], [1.794, 10.209, 16.422], [9.998, 7.012, 12.454], [1.029, 3.829, 18.446], [8.095, 7.377, 16.633], [9.09, 0.732, 19.918], [8.578, 0.384, 14.823], [4.327, 5.886, 17.272]]}, "run_times": ["melt and quench of 2 cells with the learned potential PET-MAD, 64 runs (159 atoms): 1,975 to 6,452 s each on 4 vCPUs (AMD EPYC, Intel Xeon).", "r²SCAN relaxation, 127 runs (159 atoms): 155 to 1,009 s each on 16 vCPUs (AMD EPYC, Intel Xeon).", "HSE06 single point, 4 runs (159 atoms): 439 to 896 s each on 16 vCPUs (AMD EPYC, Intel Xeon).", "r²SCAN relaxation (159 atoms): 468 s on 16 vCPUs (AMD EPYC)."]}